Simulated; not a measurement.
{"formula": "La12Fe6Sb", "space_group": "Im-3", "property": "electric field gradients and quadrupole couplings", "method": {"name": "r²SCAN", "program": "dft", "known_error": "In our tests on 74 crystals, none a known magnet or with a U, 83 quadrupole couplings lay typically 10% from the measured ones, but small ones can be far off, and in four salts with nearly degenerate d orbitals Fe's Mössbauer splittings were mostly 1.6 to 3 times too large."}, "notes": ["The gradients are for atoms at rest. Vzz is the tensor's principal value of largest size. A coupling is the size of eQVzz/h, for the isotope's tabulated quadrupole moment Q (Stone, IAEA, INDC(NDS)-0833, 2021).", "Spin–orbit coupling is left out, which can move the gradients at and beside Sb. In our tests it moved some heavy elements' by next to nothing, and Bi's in Bi₂Se₃ by over half.", "The remaining notes are on the crystal's structure and ground state.", "r²SCAN puts the magnetic metals Cr, Fe and Co too low in energy beside many of their compounds, so one that has been made can seem unstable, most of all where that element is among its competing phases.", "A non-collinear magnetic order, of which none was calculated, may be lower.", "r²SCAN can give a metal moments that are too large, or that the real one lacks, and can choose the wrong order."], "caution": "Some of these results are doubtful; see the notes after them.", "values": {"sites": {"La": {"Vzz_1e21_V_per_m2": -10.5, "asymmetry": 0.38, "isotope": "139La", "quadrupole_coupling_size_MHz": 52.4, "highest_NQR_line_MHz": 11.1}, "Fe": {"Vzz_1e21_V_per_m2": -2.06, "asymmetry": 0.51}, "Sb": {"Vzz_1e21_V_per_m2": 1.79, "asymmetry": 0.73, "isotope": "121Sb", "quadrupole_coupling_size_MHz": 23.6, "highest_NQR_line_MHz": 6.52}}}, "structure": {"cell": {"a": 10.323}, "sites": [["La", "24g", 0, 0.1961, 0.3014], ["Fe", "12e", 0.1063, 0, 0.5], ["Sb", "2a", 0, 0, 0]], "relaxed_in": "r²SCAN", "starting_structure": "a guess, made by putting other elements into a known structure and scaling its cell"}, "ground_state": {"method": "r²SCAN", "program": "dft", "energy_above_hull_meV_per_atom": 177, "magnetic_order": "antiferromagnetic", "kind_of_order_is_decided_in_this_method": false}, "notes_on_the_results": {"notes": ["At Fe and Sb, a coarser mesh of k-points may change the gradient by up to a quarter, or by 0.04 × 10²¹ V/m² where it is small.", "The gradients are those of the magnetic state, whose order, uneven filling of the orbitals or slight distortion can give a site a gradient or an asymmetry that the structure's symmetry forbids. Where it makes a site's atoms differ, the largest is given. Vzz runs from −10.5 to −7.9 at La and from −2.06 to +1.83 at Fe. An NQR line leaves out the hyperfine field of that order, which would split it.", "The remaining notes are on the crystal's structure and ground state.", "The magnetic order is undecided, since the lowest states are too close to rank with confidence.", "In its magnetic order, a distortion strains the crystal by up to 0.8% and shifts atoms by up to 0.04 Å, which is averaged out in the structure that is given."]}, "run_times": {"this_property": ["r²SCAN single point with electric field gradients, 2 runs (38 atoms, spin-polarised): 6.5 min (54 k-points) and 16 min (96 k-points) on 16 vCPUs (Intel Xeon)."]}}